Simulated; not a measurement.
{"series": "the step H in the O vacancy → the vacancy + H on a nearby anion, in a cell of charge +1, at the O vacancy of amorphous Al₂O₃ in a stack of Al₂O₃ on Al₀.₂₅Ga₀.₇₅N(0001), by its depth at interface 1, the Ga face, (0001), of Al₀.₂₅Ga₀.₇₅N under Al₂O₃", "what_changes": "its depth, and with it the local bonds and strain, which differ from site to site", "about": "These values are gathered from the members' own records, and the series may have further members that aren't given here. A pair of members is compared in the methods that have both. The methods disagree on it if two put it in opposite orders, each by more than any stated margin, and it's otherwise too close to tell if one is within that margin. Signs are counted likewise. A percentage is null where the mean size is within the margin. Agreement between methods doesn't show that they're right.", "quantities": [{"quantity": "the barrier from the start, in eV", "methods_and_checks": ["Plane-wave PAW DFT, with waves that fade out about a cutoff of 510 eV and end at 561, the one k-point (¼, ¼, ¼) and 0.01 eV of Gaussian smearing. A learned potential proposed each route, and r²SCAN and HSE06 each relaxed its ends and its elastic band, unless a member's note says otherwise. The other hybrids are single points on HSE06's path, and the other functionals on r²SCAN's. Each member has its own lowest route, so the partner atoms can differ, as well as what the series changes. A route has a start and an end. Each is this route's own local minimum, with the reactants or the products side by side, and their lowest form can lie well under it. Against 10 measured activation energies of H₂'s reaction with dangling bonds and of the H's loss, with zero-point terms, HSE06 was 0.35 eV off on average (16% of their size). That missed our marks, but beat predicting no change between like cases. The others' mean misses were: HISS 0.36 eV (17%), r²SCAN 0.39 eV (18%). At the Si and Ge of a channel, its barriers counted from H₂ in the gas were on average 0.33 eV too low (21%), and its energies to free an H atom 0.48 eV too high (18%). Some of the measured barriers count from H₂ dissolved in the oxide, which could move that first error by 0.1 eV (6%) either way. Those are all in Si, SiGe, SiC or SiO₂, and no other material's, passivant's or step's energy was checked. On Al₂O₃ on Al₀.₂₅Ga₀.₇₅N(0001): The disorder of so small a cell leaves a built-in field of about 0.6 V/nm in the film, in HSE06, which shifts its levels with depth. The Al₂O₃ has partly ordered, following the crystal, with its O in five planes, so it is no true glass, though its band edges are taken as the glass's."], "members": [{"member": "at a depth of 0.8 Å (O161, which was bonded to two Al and one Ga)", "HSE06": 1.99, "HISS": 2.21, "r²SCAN": 1.98}, {"member": "at a depth of 1.1 Å (O164, which was bonded to two Al and one Ga)", "note": "In r²SCAN another route's end, with the products placed otherwise, lies 0.51 eV under this one's, so the barrier from there is that much higher.", "HSE06": 2.29, "HISS": 2.44, "r²SCAN": 2.38}, {"member": "at a depth of 2.7 Å (O234, which was bonded to four Al)", "HSE06": 2.35, "HISS": 2.59, "r²SCAN": 2.4}, {"member": "at a depth of 4.8 Å (O207, which was bonded to three Al)", "HSE06": 2.39, "HISS": 2.71, "r²SCAN": 2.44}], "agreement": {"margin": 0.05, "all methods": {"on_each_member's_sign": {"agree": 4, "disagree": 0}, "on_each_pair's_order": {"agree": 4, "disagree": 0, "too_close_to_tell": 2}}, "HISS against HSE06": {"on_each_member's_sign": {"agree": 4, "disagree": 0}, "on_each_pair's_order": {"agree": 5, "disagree": 0, "too_close_to_tell": 1}, "mean_difference": 0.232, "mean_absolute_difference_as_percent_of_the_mean_size": 10.3, "mean_absolute_difference_in_changes_between_members_as_percent_of_their_mean_size": 42.1}, "r²SCAN against HSE06": {"on_each_member's_sign": {"agree": 4, "disagree": 0}, "on_each_pair's_order": {"agree": 4, "disagree": 0, "too_close_to_tell": 2}, "mean_difference": 0.045, "mean_absolute_difference_as_percent_of_the_mean_size": 2.2, "mean_absolute_difference_in_changes_between_members_as_percent_of_their_mean_size": 23.8}}}, {"quantity": "the reverse barrier, in eV", "methods_and_checks": ["Plane-wave PAW DFT, with waves that fade out about a cutoff of 510 eV and end at 561, the one k-point (¼, ¼, ¼) and 0.01 eV of Gaussian smearing. A learned potential proposed each route, and r²SCAN and HSE06 each relaxed its ends and its elastic band, unless a member's note says otherwise. The other hybrids are single points on HSE06's path, and the other functionals on r²SCAN's. Each member has its own lowest route, so the partner atoms can differ, as well as what the series changes. A route has a start and an end. Each is this route's own local minimum, with the reactants or the products side by side, and their lowest form can lie well under it. Against 10 measured activation energies of H₂'s reaction with dangling bonds and of the H's loss, with zero-point terms, HSE06 was 0.35 eV off on average (16% of their size). That missed our marks, but beat predicting no change between like cases. The others' mean misses were: HISS 0.36 eV (17%), r²SCAN 0.39 eV (18%). At the Si and Ge of a channel, its barriers counted from H₂ in the gas were on average 0.33 eV too low (21%), and its energies to free an H atom 0.48 eV too high (18%). Some of the measured barriers count from H₂ dissolved in the oxide, which could move that first error by 0.1 eV (6%) either way. Those are all in Si, SiGe, SiC or SiO₂, and no other material's, passivant's or step's energy was checked. On Al₂O₃ on Al₀.₂₅Ga₀.₇₅N(0001): The disorder of so small a cell leaves a built-in field of about 0.6 V/nm in the film, in HSE06, which shifts its levels with depth. The Al₂O₃ has partly ordered, following the crystal, with its O in five planes, so it is no true glass, though its band edges are taken as the glass's."], "members": [{"member": "at a depth of 0.8 Å (O161, which was bonded to two Al and one Ga)", "HSE06": 0.7, "HISS": 0.76, "r²SCAN": 0.6}, {"member": "at a depth of 1.1 Å (O164, which was bonded to two Al and one Ga)", "note": "In r²SCAN another route's end, with the products placed otherwise, lies 0.51 eV under this one's, so the barrier from there is that much higher.", "HSE06": 0.04, "HISS": 0.0, "r²SCAN": 0.03}, {"member": "at a depth of 2.7 Å (O234, which was bonded to four Al)", "HSE06": 0.28, "HISS": 0.33, "r²SCAN": 0.21}, {"member": "at a depth of 4.8 Å (O207, which was bonded to three Al)", "HSE06": 0.74, "HISS": 0.8, "r²SCAN": 0.61}], "agreement": {"margin": 0.05, "all methods": {"on_each_member's_sign": {"agree": 3, "disagree": 0, "too_close_to_tell": 1}, "on_each_pair's_order": {"agree": 5, "disagree": 0, "too_close_to_tell": 1}}, "HISS against HSE06": {"on_each_member's_sign": {"agree": 3, "disagree": 0, "too_close_to_tell": 1}, "on_each_pair's_order": {"agree": 5, "disagree": 0, "too_close_to_tell": 1}, "mean_difference": 0.0325, "mean_absolute_difference_as_percent_of_the_mean_size": 11.9, "mean_absolute_difference_in_changes_between_members_as_percent_of_their_mean_size": 12.3}, "r²SCAN against HSE06": {"on_each_member's_sign": {"agree": 3, "disagree": 0, "too_close_to_tell": 1}, "on_each_pair's_order": {"agree": 5, "disagree": 0, "too_close_to_tell": 1}, "mean_difference": -0.0775, "mean_absolute_difference_as_percent_of_the_mean_size": 17.6, "mean_absolute_difference_in_changes_between_members_as_percent_of_their_mean_size": 15.5}}}, {"quantity": "the reaction energy, in eV", "methods_and_checks": ["Plane-wave PAW DFT, with waves that fade out about a cutoff of 510 eV and end at 561, the one k-point (¼, ¼, ¼) and 0.01 eV of Gaussian smearing. A learned potential proposed each route, and r²SCAN and HSE06 each relaxed its ends and its elastic band, unless a member's note says otherwise. The other hybrids are single points on HSE06's path, and the other functionals on r²SCAN's. Each member has its own lowest route, so the partner atoms can differ, as well as what the series changes. A route has a start and an end. Each is this route's own local minimum, with the reactants or the products side by side, and their lowest form can lie well under it. Against 10 measured activation energies of H₂'s reaction with dangling bonds and of the H's loss, with zero-point terms, HSE06 was 0.35 eV off on average (16% of their size). That missed our marks, but beat predicting no change between like cases. The others' mean misses were: HISS 0.36 eV (17%), r²SCAN 0.39 eV (18%). At the Si and Ge of a channel, its barriers counted from H₂ in the gas were on average 0.33 eV too low (21%), and its energies to free an H atom 0.48 eV too high (18%). Some of the measured barriers count from H₂ dissolved in the oxide, which could move that first error by 0.1 eV (6%) either way. Those are all in Si, SiGe, SiC or SiO₂, and no other material's, passivant's or step's energy was checked. On Al₂O₃ on Al₀.₂₅Ga₀.₇₅N(0001): The disorder of so small a cell leaves a built-in field of about 0.6 V/nm in the film, in HSE06, which shifts its levels with depth. The Al₂O₃ has partly ordered, following the crystal, with its O in five planes, so it is no true glass, though its band edges are taken as the glass's."], "members": [{"member": "at a depth of 0.8 Å (O161, which was bonded to two Al and one Ga)", "HSE06": 1.28, "HISS": 1.45, "r²SCAN": 1.38}, {"member": "at a depth of 1.1 Å (O164, which was bonded to two Al and one Ga)", "note": "In r²SCAN another route's end, with the products placed otherwise, lies 0.51 eV under this one's, so the barrier from there is that much higher.", "HSE06": 2.26, "HISS": 2.44, "r²SCAN": 2.35}, {"member": "at a depth of 2.7 Å (O234, which was bonded to four Al)", "HSE06": 2.06, "HISS": 2.26, "r²SCAN": 2.2}, {"member": "at a depth of 4.8 Å (O207, which was bonded to three Al)", "HSE06": 1.64, "HISS": 1.91, "r²SCAN": 1.83}], "agreement": {"margin": 0.05, "all methods": {"on_each_member's_sign": {"agree": 4, "disagree": 0}, "on_each_pair's_order": {"agree": 6, "disagree": 0}}, "HISS against HSE06": {"on_each_member's_sign": {"agree": 4, "disagree": 0}, "on_each_pair's_order": {"agree": 6, "disagree": 0}, "mean_difference": 0.205, "mean_absolute_difference_as_percent_of_the_mean_size": 11.3, "mean_absolute_difference_in_changes_between_members_as_percent_of_their_mean_size": 9.5}, "r²SCAN against HSE06": {"on_each_member's_sign": {"agree": 4, "disagree": 0}, "on_each_pair's_order": {"agree": 6, "disagree": 0}, "mean_difference": 0.13, "mean_absolute_difference_as_percent_of_the_mean_size": 7.2, "mean_absolute_difference_in_changes_between_members_as_percent_of_their_mean_size": 10.1}}}]}